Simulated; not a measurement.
{"formula": "CuInO2", "space_group": "R-3m", "property": "point defect", "of": {"defect": "V on Cu's site"}, "method": {"name": "HSE06 supercell at one k-point, with the atoms held where r²SCAN left them after a search in PBEsol, and corrected for its size", "program": "VASP 6.6.1, with our DFT code for the band gap and the permittivities, and pydefect 0.10.1 for the correction", "known_error": "Twelve levels of V to Ni in five semiconductors, none an oxide or halide, lay 0.2 eV too near the valence band on average and up to 0.75."}, "notes": ["Charges from +4 to 0 were calculated, in a supercell of 64 atoms whose images lie 9.6 Å apart. There, at one mean-value k-point, away from Γ, VASP relaxed 23 defect structures with PBEsol, and then, with r²SCAN, the best at each charge that the defect held. A relaxation stops, often at its first step in the second functional, once it is predicted to gain under 4 meV more in the first or 8 meV in the second, and that gain is counted. One that runs out of steps may have up to 50 meV left. The size correction (after Kumagai and Oba) uses a static permittivity of 6.7 to 9.0 by axis.", "Only the nearest neighbours are listed, so longer bonds may be left out.", "The remaining notes are on the crystal's structure and ground state.", "r²SCAN binds monovalent Cu in oxides too weakly against divalent Cu and the metal, by about 0.1 eV for each Cu atom in our test against measurement. So it makes Cu₂O unstable against CuO and Cu, though the real one is stable.", "r²SCAN puts Cu's and Ag's filled d levels too high, so such a compound's gap is typically 0.8 to 1.5 eV too narrow, and can close."], "caution": "Some of these results are doubtful; see the notes after them.", "structure": {"cell": {"a": 3.307, "c": 17.318}, "sites": [["Cu", "3a", 0, 0, 0], ["In", "3b", 0, 0, 0.5], ["O", "6c", 0, 0, 0.1056]], "relaxed_in": "r²SCAN", "starting_structure": "a measured one from the Crystallography Open Database"}, "values": {"host_band_gap_eV": 1.69, "stable_charges": [2, 1, 0], "further_charges_may_be_stable": true, "transition_levels": [{"charges": "+2/+1", "above_valence_band_eV": 0.16, "below_conduction_band_eV": 1.53}, {"charges": "+1/0", "above_valence_band_eV": null, "below_conduction_band_eV": null}]}, "ground_state": {"method": "r²SCAN", "program": "our DFT code", "energy_above_hull_meV_per_atom": 21, "magnetic_order": "none"}, "notes_on_the_results": {"notes": ["VASP then ran HSE06 on three of the defect's structures and on the perfect cell, with the atoms held. Those are the states that were stable in r²SCAN or might become so, and the hybrid hasn't tested any other charge. The valence-band top is the perfect cell's highest level, moved by r²SCAN's step from its k-point to the true top, and the gap of 1.7 eV is HSE06's by our DFT code.", "As the Fermi level rises through the gap, the defect's charge goes from +2 to +1, then 0. (+2/+1) lies 0.16 eV above the valence-band top and 1.53 eV below the conduction-band bottom. (+1/0) isn't settled: at a charge of 0, a further electron may well be held like the one before it, but this method can't show by how much. It isn't known whether the defect can turn negative.", "Counting from the valence-band top, the study from r²SCAN's energies, in the same gap, has (+2/+1) at 0.51 eV; (+1/0) not settled.", "At a charge of +2, with two unpaired electrons and 83% of the atoms' spin on one V, it has 2 O at 1.80 Å, where Cu had 2 O at 1.83 Å, and lies 0.6 Å off the site. At a charge of +1, with three unpaired electrons and 80% of the atoms' spin on one V, it has 2 O at 1.84 Å, where Cu had 2 O at 1.83 Å, and lies 0.5 Å off the site.", "At a charge of +2, HSE06 leaves a force of 0.9 eV/Å, net of any in the perfect cell, on an atom, so that state might gain up to some tenths of an eV by relaxing.", "Where V has a partly filled d or f shell, its levels are less sure, since its structures and spins are r²SCAN's, and a hybrid too can misplace such a shell. That near the valence-band top, and at so high a charge, (+2/+1) may not lie in the gap at all, given the error of the correction for the cell's size.", "These further numbers aren't settled. By HSE06's own states, at +2, +1 and 0, (+1/0) lies 0.30 eV inside the conduction band. The energy of so spread an electron depends on the cell. At its one k-point, the perfect crystal's lowest empty level lies 0.63 eV above the conduction-band bottom, and the electron gains up to 0.15 eV by exchange with itself."]}, "run_times": {"this_property": ["Our DFT code, r²SCAN single point (4 atoms, 196 k-points): 5 s on 4 vCPUs (AMD EPYC).", "Our DFT code, HSE06 single point with band energies (4 atoms, 256 k-points, bands at 2 k-points): 20 s on 16 vCPUs (AMD EPYC).", "Our DFT code, r²SCAN single point with band energies (4 atoms, 432 k-points, bands at 4 k-points): 5 s on 4 vCPUs (AMD EPYC).", "Our DFT code, r²SCAN DFPT Γ-point phonons, permittivity and Born charges with their ground state (4 atoms, 500 k-points, further k-points of its own for the field's response): 23 s on 16 vCPUs (AMD EPYC).", "pydefect, finite-size charge corrections, 24 runs: 2 to 3 s each on 4 vCPUs, summing to 55 s.", "Its runs, timed or not, include those on the perfect crystal, and the semilocal search for the defect's structures."]}}